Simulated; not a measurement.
{"material": "ZrO2 with Mg on 3.12% of the cation sites and compensating vacancies on 1.56% of the O sites, as a (111) film at 0% biaxial strain", "wanted": "its permittivity, stiffness and piezoelectric constants", "series": ["Fluorite oxides with 1 Mg on cation sites and 1 anion vacancy, in a cell of 32 formula units, as a (111) film at 0% strain: the host changes", "ZrO2 with 1 X on cation sites and 1 anion vacancy, in a cell of 32 formula units, as a (111) film at 0% strain: the element X changes", "ZrO2 with n Mg on cation sites and n anion vacancies, in a cell of 32 formula units, as a (111) film at 0% strain: the number n changes", "ZrO2 with 1 Mg on cation sites and 1 anion vacancy, in a cell of 32 formula units, as a (111) film: the strain changes"], "method": "Plane-wave PAW DFT in our DFT code, at 0 K, in a neutral periodic cell of 32 formula units, Zr31MgO63, with a smooth cutoff centred at 570 eV (510 in HSE06). Structures were searched with the learned potential PET-MAD, and relaxed on the forces of r²SCAN+rVV10. The cations are in one fixed quasi-random arrangement. Vacancies and guest anions are on the lowest sites that a search of each stress-free phase found. The search for the tetragonal phase leans against forms in which Hf and Zr lose their eighth bond, so such a form can lie lower. The film is a bulk cell with no surfaces, whose plane is held at this strain from the same composition's stress-free polar phase (positive is tensile). It can stretch and shear out of that plane. The other phases are clamped to that plane, each in the lowest of the orientations that fit it best. One that wasn't found may last in an orientation that fits less well. Values in r²SCAN, PBEsol and LDA are each relaxed again in that functional, on its own lattice. Gaps are between the last filled and the first empty level on four k-points that include Γ, after a search for lower electronic states, and HSE06's are on the r²SCAN+rVV10 structures. Optical permittivities and Born charges are by perturbation theory, on k-points that our DFT code refines. The ions' harmonic response, the stiffness and the Berry phases are by finite differences on the k-point (¼, ¼, ¼).", "definitions": "Permittivities are relative and at fixed strain, stiffnesses are at fixed field, and piezoelectric constants are the proper ones. All are those of one domain, with no part from moving walls, hopping defects or a change of phase. Axes 1, 2 and 3 are x, y and z, which lie along or near each cell's a, b and c. In the polar phase a is the long axis, and c points along the polarisation as counted from the fluorite structure. The tetragonal phase has a cell like the fluorite's, and its fourfold axis is that of its largest shift, which is usually a. d33f is along the normal of the film, with the plane across it clamped. A mean is a third of the trace. Stiffnesses are the slopes of the stress in the strained state, and C13 is that of σ3. The effective polar frequency is that at which one vibration with all the Born charges' strength would give the ions' part of the permittivity. The shifts are means along axis 3, for a field or a strain along it, and linearity is tested only there. Coordinations are Hoppe's effective ones.", "known_errors": ["Mean errors of r²SCAN+rVV10 against measurements at room temperature, with marks that were set beforehand: monoclinic and polar fluorites' static permittivity, 17% on 4 values (mark 25%); bulk yttria-stabilised zirconia's static permittivity, 21% on 4 values (mark 20%) and 44% on 1 change with doping, which misses; doped tetragonal and cubic films' static permittivity, 41% on 6 values (mark 25%), which misses; yttria-stabilised zirconia's optical permittivity, 9% on 1 value (mark 10%).", "For HfO2 and its alloys alone, the sizes were off by these amounts: static permittivity −31 to +145% (8 values).", "For ZrO2 and its alloys alone, the sizes were off by these amounts: static permittivity −11 to +27% (6 values); optical permittivity +9% (1 value).", "Laboratories differ by up to about half on these permittivities. Stiffnesses, piezoelectric constants, strained films and uncompensated vacancies weren't checked against measurements.", "Against denser k-meshes, in one or two doped cells, the semilocal permittivities, stiffnesses and e33 moved by 0.2% at most, and the shears' e by under 2%, but the one k-point splits tetragonal HfO2's two equal principal values by up to 6%.", "In 16 polar cells VASP, along our DFT code's patterns of shifts, differed on average by 2.9% in the ions' part of ε33, 3.7% in e33 and 0.6% in C33.", "In 3 doped hafnias, the standard deviation between two or three quasi-random arrangements was 0 to 2% in the monoclinic phase's mean static permittivity, 1 to 5% in the polar one's, 18 to 39% in the tetragonal one's and 7 to 43% in e33.", "In 5 doped zirconias, the standard deviation between two or three quasi-random arrangements was 0 to 1% in the monoclinic phase's mean static permittivity, 1 to 10% in the polar one's, 2 to 7% in the tetragonal one's and 3 to 32% in e33."], "phases": {"polar orthorhombic (Pca2₁)": {"mean_static_permittivity": {"r²SCAN+rVV10": 25.0, "r²SCAN": 25.8, "PBEsol": 26.3, "LDA": 24.6}, "static_permittivity_normal_to_the_film": {"r²SCAN+rVV10": 25.4, "r²SCAN": 26.1, "PBEsol": 26.7, "LDA": 25.1}, "static_permittivity_11_22_33": {"r²SCAN+rVV10": [21.1, 26.4, 27.5], "r²SCAN": [21.6, 27.5, 28.3], "PBEsol": [22.3, 28.3, 28.3], "LDA": [21.0, 26.3, 26.6]}, "mean_optical_permittivity": {"r²SCAN+rVV10": 4.98, "r²SCAN": 4.95, "PBEsol": 5.43, "LDA": 5.41}, "e33_C_per_m2": {"r²SCAN+rVV10": -1.5, "r²SCAN": -1.34, "PBEsol": -1.41, "LDA": -1.63}, "e31_C_per_m2": {"r²SCAN+rVV10": -1.53, "r²SCAN": -1.83, "PBEsol": -1.41, "LDA": -1.0}, "e32_C_per_m2": {"r²SCAN+rVV10": -1.83, "r²SCAN": -1.84, "PBEsol": -1.72, "LDA": -1.65}, "e15_C_per_m2": {"r²SCAN+rVV10": -0.25, "r²SCAN": -0.3, "PBEsol": -0.25, "LDA": -0.16}, "e24_C_per_m2": {"r²SCAN+rVV10": 0.71, "r²SCAN": 0.7, "PBEsol": 0.75, "LDA": 0.77}, "d33f_pm_per_V": {"r²SCAN+rVV10": -2.02, "r²SCAN": -2.38, "PBEsol": -1.88, "LDA": -1.41}, "C11_C22_C33_GPa": {"r²SCAN+rVV10": [354, 375, 373], "r²SCAN": [331, 373, 376], "PBEsol": [344, 363, 361], "LDA": [379, 382, 373]}, "C23_C13_C12_GPa": {"r²SCAN+rVV10": [124, 106, 137], "r²SCAN": [123, 97, 125], "PBEsol": [123, 108, 136], "LDA": [131, 125, 156]}, "C44_C55_C66_GPa": {"r²SCAN+rVV10": [81, 79, 115], "r²SCAN": [79, 73, 110], "PBEsol": [76, 75, 109], "LDA": [80, 83, 118]}, "gap_eV": {"r²SCAN+rVV10": 4.0, "r²SCAN": 4.07, "PBEsol": 3.59, "LDA": 3.56, "HSE06": 5.14}, "lattice_constants_A": {"r²SCAN+rVV10": [5.264, 5.064, 5.091], "r²SCAN": [5.28, 5.075, 5.105], "PBEsol": [5.25, 5.054, 5.079], "LDA": [5.205, 5.02, 5.038]}, "what_explains_them_in_r²SCAN+rVV10": {"volume_per_cation_site_A3": 33.93, "density_g_per_cm3": 5.904, "by_element": {"Mg": {"coordination": 5.5, "bond_A": 2.107, "bader_charge_e": 1.77, "mean_born_charge_e": 2.28, "shift_against_O_pm_per_MV_per_cm": 1.26, "shift_against_O_pm_per_percent_of_strain": -2.22}, "Zr": {"coordination": 6.7, "bond_A": 2.143, "bader_charge_e": 2.69, "mean_born_charge_e": 5.34, "shift_against_O_pm_per_MV_per_cm": 0.94, "shift_against_O_pm_per_percent_of_strain": -1.1}, "O": {"coordination": 3.4, "bond_A": 2.142, "bader_charge_e": -1.35, "mean_born_charge_e": -2.66}}, "mean_stress_in_the_plane_GPa": 0.3, "anions'_mean_polar_shift_A": 0.273, "vacancies'_and_guest_anions'_sites": [{"what": "anion vacancy", "bonded_sites": ["Mg", "Zr", "Zr"], "nearest_dopant_A": 2.0}], "effective_polar_frequency_per_cm": 302, "ions'_part_of_the_permittivity_33": {"linear": 22.6, "between fields of ±1 MV/cm": 22.6}, "with_the_ions_clamped": {"e33_C_per_m2": 0.62, "C33_GPa": 417}, "ions'_part_of_e33_C_per_m2": {"linear": -2.11, "between strains of ±0.5%": -2.12}}}, "tetragonal (P4₂/nmc)": {"orientation": "It has its fourfold axis at about 55° to the film's normal.", "mean_static_permittivity": {"r²SCAN+rVV10": 46.3, "r²SCAN": 52.9, "PBEsol": 49.4, "LDA": 39.7}, "static_permittivity_normal_to_the_film": {"r²SCAN+rVV10": 45.5, "r²SCAN": 51.6, "PBEsol": 47.7, "LDA": 38.2}, "static_permittivity's_principal_values": {"r²SCAN+rVV10": [19.1, 58.9, 60.9], "r²SCAN": [18.9, 68.4, 71.4], "PBEsol": [20.4, 63.2, 64.5], "LDA": [20.8, 48.6, 49.8]}, "mean_optical_permittivity": {"r²SCAN+rVV10": 5.03, "r²SCAN": 5.0, "PBEsol": 5.49, "LDA": 5.5}, "gap_eV": {"r²SCAN+rVV10": 4.51, "r²SCAN": 4.53, "PBEsol": 3.94, "LDA": 3.9, "HSE06": 5.63}, "lattice_constants_A": {"r²SCAN+rVV10": [5.194, 5.082, 5.084], "r²SCAN": [5.215, 5.093, 5.095], "PBEsol": [5.174, 5.071, 5.072], "LDA": [5.116, 5.034, 5.035]}, "share_of_Hf_and_Zr_with_eight_bonds_of_those_that_vacancies_allow": {"r²SCAN+rVV10": 1.0, "r²SCAN": 1.0, "PBEsol": 1.0, "LDA": 1.0}, "what_explains_them_in_r²SCAN+rVV10": {"angles_deg": [89.8, 90.9, 90.5], "volume_per_cation_site_A3": 33.54, "density_g_per_cm3": 5.972, "by_element": {"Mg": {"coordination": 4.9, "bond_A": 2.085, "bader_charge_e": 1.77, "mean_born_charge_e": 2.31, "shift_against_O_pm_per_MV_per_cm": 2.73}, "Zr": {"coordination": 6.7, "bond_A": 2.154, "bader_charge_e": 2.69, "mean_born_charge_e": 5.41, "shift_against_O_pm_per_MV_per_cm": 2.16}, "O": {"coordination": 3.4, "bond_A": 2.153, "bader_charge_e": -1.35, "mean_born_charge_e": -2.7}}, "mean_stress_in_the_plane_GPa": 0.6, "anions'_mean_tetragonal_shift_along_a_b_c_A": [0.25, 0.01, 0.01], "vacancies'_and_guest_anions'_sites": [{"what": "anion vacancy", "bonded_sites": ["Mg", "Zr", "Zr", "Zr"], "nearest_dopant_A": 2.1}], "effective_polar_frequency_per_cm": 212, "ions'_part_of_the_permittivity_33": {"linear": 54.0, "between fields of ±1 MV/cm": 54.0}}}, "monoclinic (P2₁/c)": {"orientation": "It has its long axis (when stress-free) at about 55° to the film's normal, its twofold axis at about 55° to the film's normal and the normal within its acute angle.", "mean_static_permittivity": {"r²SCAN+rVV10": 28.2, "r²SCAN": 26.9, "PBEsol": 26.6}, "static_permittivity_normal_to_the_film": {"r²SCAN+rVV10": 24.9, "r²SCAN": 23.7, "PBEsol": 24.1}, "static_permittivity's_principal_values": {"r²SCAN+rVV10": [17.5, 25.5, 41.7], "r²SCAN": [17.4, 25.2, 37.9], "PBEsol": [18.2, 25.3, 36.4]}, "mean_optical_permittivity": {"r²SCAN+rVV10": 4.81, "r²SCAN": 4.78, "PBEsol": 5.22}, "gap_eV": {"r²SCAN+rVV10": 4.26, "r²SCAN": 4.31, "PBEsol": 3.84, "HSE06": 5.4}, "lattice_constants_A": {"r²SCAN+rVV10": [5.096, 5.183, 5.378], "r²SCAN": [5.105, 5.202, 5.41], "PBEsol": [5.086, 5.18, 5.377]}, "no_value": {"LDA": "It relaxed to a structure nearer to the tetragonal phase. It ended 0.12 Å rms from the pure tetragonal phase, with 0 atoms over 0.7 Å from its sites, and 6% of the way to the antipolar phase."}, "what_explains_them_in_r²SCAN+rVV10": {"angles_deg": [85.6, 88.7, 90.5], "volume_per_cation_site_A3": 35.4, "density_g_per_cm3": 5.659, "by_element": {"Mg": {"coordination": 4.8, "bond_A": 2.083, "bader_charge_e": 1.77, "mean_born_charge_e": 2.28, "shift_against_O_pm_per_MV_per_cm": 0.92}, "Zr": {"coordination": 6.2, "bond_A": 2.131, "bader_charge_e": 2.69, "mean_born_charge_e": 5.31, "shift_against_O_pm_per_MV_per_cm": 0.54}, "O": {"coordination": 3.2, "bond_A": 2.132, "bader_charge_e": -1.35, "mean_born_charge_e": -2.65}}, "mean_stress_in_the_plane_GPa": 3.4, "vacancies'_and_guest_anions'_sites": [{"what": "anion vacancy", "bonded_sites": ["Mg", "Zr", "Zr"], "nearest_dopant_A": 2.0}], "effective_polar_frequency_per_cm": 275, "ions'_part_of_the_permittivity_33": {"linear": 13.4, "between fields of ±1 MV/cm": 13.4}}}}, "r²SCAN+rVV10_structure_of_the_polar_phase": {"cell_A": [[10.527, 0.012, -0.006], [0.005, 10.129, -0.006], [0.005, 0.012, 10.182]], "fractional_positions": {"Mg": "0.9695 0.9705 0.9850", "Zr": "0.9840 0.9919 0.5028; 0.0142 0.7604 0.7534; 0.0138 0.7611 0.2492; 0.9856 0.4884 0.9984; 0.9835 0.4959 0.5041; 0.0139 0.2554 0.7496; 0.0096 0.2659 0.2662; 0.7674 0.9910 0.7510; 0.7714 0.9918 0.2451; 0.7354 0.7587 0.0018; 0.7344 0.7605 0.5001; 0.7655 0.4907 0.7521; 0.7652 0.4940 0.2487; 0.7388 0.2526 0.0021; 0.7334 0.2573 0.5005; 0.4836 0.9900 0.0012; 0.4834 0.9910 0.5009; 0.5158 0.7590 0.7500; 0.5155 0.7607 0.2522; 0.4903 0.4953 0.9983; 0.4845 0.4924 0.4983; 0.5178 0.2583 0.7489; 0.5171 0.2575 0.2502; 0.2614 0.9887 0.7549; 0.2618 0.9899 0.2522; 0.2309 0.7615 0.0020; 0.2335 0.7593 0.5008; 0.2644 0.4959 0.7470; 0.2652 0.4930 0.2453; 0.2526 0.2630 0.9887; 0.2366 0.2586 0.4995", "O": "0.8616 0.8498 0.8703; 0.8837 0.8553 0.6232; 0.8662 0.8591 0.3747; 0.8783 0.8461 0.1250; 0.9346 0.5870 0.8206; 0.8158 0.5918 0.5720; 0.9321 0.5918 0.3222; 0.8156 0.5852 0.0666; 0.8675 0.3525 0.8764; 0.8836 0.3566 0.6255; 0.8650 0.3587 0.3776; 0.8899 0.3550 0.1276; 0.9326 0.0889 0.8121; 0.8151 0.0900 0.5688; 0.9346 0.0927 0.3237; 0.8367 0.0957 0.0742; 0.6137 0.8939 0.8759; 0.6335 0.8940 0.6250; 0.6155 0.8947 0.3751; 0.6332 0.8962 0.1247; 0.6812 0.6572 0.8208; 0.5655 0.6608 0.5679; 0.6827 0.6601 0.3199; 0.5666 0.6607 0.0729; 0.6178 0.3925 0.8740; 0.6344 0.3940 0.6241; 0.6152 0.3939 0.3739; 0.6390 0.3909 0.1238; 0.6817 0.1573 0.8227; 0.5664 0.1590 0.5708; 0.6848 0.1598 0.3187; 0.5688 0.1561 0.0715; 0.3652 0.8565 0.8764; 0.3824 0.8572 0.6266; 0.3658 0.8559 0.3762; 0.3832 0.8570 0.1257; 0.4336 0.5921 0.8189; 0.3169 0.5914 0.5691; 0.4316 0.5899 0.3171; 0.3149 0.5865 0.0664; 0.3711 0.3610 0.8689; 0.3853 0.3563 0.6215; 0.3637 0.3570 0.3703; 0.3917 0.3579 0.1200; 0.4273 0.0964 0.8273; 0.3153 0.0916 0.5741; 0.4312 0.0918 0.3221; 0.3064 0.0918 0.0725; 0.1148 0.8905 0.8772; 0.1326 0.8949 0.6266; 0.1152 0.8934 0.3776; 0.1333 0.8921 0.1284; 0.1824 0.6595 0.8213; 0.0676 0.6604 0.5728; 0.1842 0.6587 0.3211; 0.0703 0.6492 0.0768; 0.1200 0.3935 0.8747; 0.1355 0.3935 0.6238; 0.1148 0.3987 0.3752; 0.1346 0.3597 0.1224; 0.1781 0.1566 0.8299; 0.0666 0.1621 0.5677; 0.1782 0.1591 0.3179"}}, "notes_on_the_results": {"doubts": ["In every method the monoclinic cell lies 34 to 41% of the way from the pure phase to the tetragonal phase, so its permittivity can be far from an undistorted one's."]}, "run_times": ["one phase's search with PET-MAD, and its r²SCAN+rVV10 relaxations in our DFT code, 3 runs (95 atoms): 528 to 604 s each on 4 vCPUs (AMD EPYC).", "one phase's search with PET-MAD, and its r²SCAN+rVV10 relaxations in our DFT code, 3 runs (95 atoms): 597 to 859 s each on 8 vCPUs (AMD EPYC).", "one phase's r²SCAN+rVV10 relaxations in our DFT code as a clamped film, with starts and steps from PET-MAD, 3 runs (95 atoms): 176 to 601 s each on 8 vCPUs (Intel Xeon).", "r²SCAN+rVV10 relaxations and responses to fields and strains, for 3 phases, in our DFT code (95 atoms): 4,559 s on 16 vCPUs (AMD EPYC 9755).", "the phases relaxed again in r²SCAN, in our DFT code, with steps from PET-MAD (95 atoms): 192 s on 8 vCPUs (AMD EPYC).", "r²SCAN relaxations and responses to fields and strains, for 3 phases, in our DFT code (95 atoms): 968 s on 16 vCPUs (AMD EPYC).", "the phases relaxed again in PBEsol, in our DFT code, with steps from PET-MAD (95 atoms): 345 s on 8 vCPUs (Intel Xeon).", "PBEsol relaxations and responses to fields and strains, for 3 phases, in our DFT code (95 atoms): 2,255 s on 16 vCPUs (AMD EPYC).", "the phases relaxed again in LDA, in our DFT code, with steps from PET-MAD (95 atoms): 181 s on 8 vCPUs (Intel Xeon).", "LDA relaxations and responses to fields and strains, for 2 phases, in our DFT code (95 atoms): 478 s on 16 vCPUs (AMD EPYC).", "HSE06 single points in our DFT code, with a search for lower electronic states (95 atoms): 956 s on 16 vCPUs (AMD EPYC)."]}